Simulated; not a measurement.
{"formula": "CaO", "space_group": "Fm-3m", "property": "point defect", "of": {"defect": "Y on Ca's site"}, "method": {"name": "HSE06 supercell at one k-point, with the atoms held where r²SCAN left them after a search in PBEsol, and corrected for its size", "program": "VASP 6.6.1, with our DFT code for the band gap and the permittivities, and pydefect 0.10.1 for the correction", "known_error": "Twenty donors' levels were 0.13 eV from measured ones on average, but the eight deeper than 0.1 eV were 0.3 off and the worst 1.2."}, "notes": ["Charges from +1 to −1 were calculated, in a supercell of 54 atoms whose images lie 10.2 Å apart. There, at one mean-value k-point, away from Γ, VASP relaxed seven defect structures with PBEsol, and then, with r²SCAN, the best at each charge that the defect held. A relaxation stops, often at its first step in the second functional, once it is predicted to gain under 4 meV more in the first or 8 meV in the second, and that gain is counted. One that runs out of steps may have up to 50 meV left. The size correction (after Kumagai and Oba) uses a static permittivity of 14.0.", "A DX centre isn't ruled out, since the search has missed that deep state of charge −1 in other such donors. Only the nearest neighbours are listed, so longer bonds may be left out.", "The remaining notes are on the crystal's structure and ground state.", "The gap in r²SCAN is typically 20 to 30% too narrow, by our tests."], "caution": "Some of these results are doubtful; see the notes after them.", "values": {"host_band_gap_eV": 5.31, "stable_charges": [1, 0], "further_charges_may_be_stable": true, "transition_levels": [{"charges": "+1/0", "above_valence_band_eV": 5.27, "below_conduction_band_eV": 0.04, "kind": "shallow donor"}]}, "structure": {"cell": {"a": 4.795}, "sites": [["Ca", "4a", 0, 0, 0], ["O", "4b", 0.5, 0.5, 0.5]], "relaxed_in": "r²SCAN", "starting_structure": "a measured one from the Crystallography Open Database"}, "ground_state": {"method": "r²SCAN", "program": "our DFT code", "energy_above_hull_meV_per_atom": 0, "magnetic_order": "none"}, "notes_on_the_results": {"notes": ["VASP then ran HSE06 on two of the defect's structures and on the perfect cell, with the atoms held. Those are the states that were stable in r²SCAN or might become so, and the hybrid hasn't tested any other charge. The valence-band top is the perfect cell's highest level, moved by r²SCAN's step from its k-point to the true top, and the gap of 5.3 eV is HSE06's by our DFT code.", "As the Fermi level rises through the gap, the defect's charge goes from +1 to 0. (+1/0) is shallow: no deeper state of its electron was found, and a hydrogen-like model with a calculated band mass of 0.56 free-electron masses binds it by roughly 0.039 eV. No negative state was found to be stable in the gap.", "Counting from the valence-band top, the study from r²SCAN's energies, in the same gap, has (+1/0) shallow, about 0.039 eV from the conduction-band bottom by a hydrogen-like model.", "At a charge of +1, it has 6 O at 2.31 Å, where Ca had 6 O at 2.40 Å.", "In HSE06 some of the charge is in a band at a charge of 0, so that state is left out.", "These further numbers aren't settled. A state at a charge of 0 isn't counted, since some of the charge is in a band. If it is counted, then by HSE06's own states, at +1 and 0, (+1/0) lies 0.03 eV inside the conduction band. The energy of so spread an electron depends on the cell. At its one k-point, the perfect crystal's lowest empty level lies 0.48 eV above the conduction-band bottom, and the electron gains up to 0.18 eV by exchange with itself.", "A shallow level's depth isn't the hybrid's own, since the model takes its mass and permittivity from the study in r²SCAN. HSE06 often makes so wide a gap too narrow, by a few tenths of an eV or, in the widest, by over 2 eV, so levels may lie further from one edge or both than is given, and one just inside the true gap may be missed."]}, "run_times": {"this_property": ["Our DFT code, r²SCAN single point (2 atoms, 7×7×7 k-mesh): 4 s on 4 vCPUs (Intel Xeon).", "Our DFT code, HSE06 single point (2 atoms, 6×6×6 k-mesh): 2 s on 16 vCPUs (Intel Xeon).", "Our DFT code, r²SCAN single point with band energies (2 atoms, 9×9×9 k-mesh, bands at 4 k-points): 4 s on 4 vCPUs (Intel Xeon).", "Our DFT code, r²SCAN DFPT Γ-point phonons, permittivity and Born charges with their ground state (2 atoms, 7×7×7 k-mesh, 7×7×7 k-mesh for the density and further k-points of its own for the field's response): 7 s on 4 vCPUs (Intel Xeon).", "pydefect, finite-size charge corrections, 7 runs: 2 to 3 s each on 4 vCPUs, summing to 15 s.", "Its runs, timed or not, include those on the perfect crystal, and the semilocal search for the defect's structures."]}}